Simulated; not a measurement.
{"material": "AlN with O on 6.25% of the anion sites and compensating vacancies on 2.08% of the cation sites, as a (0001) film at -1% biaxial strain", "wanted": "its permittivity, stiffness and piezoelectric constants", "series": ["AlN with 3 O on anion sites and 1 cation vacancy, in a cell of 48 formula units, as a film: the strain changes"], "method": "Plane-wave PAW DFT in our DFT code, at 0 K, in a neutral periodic cell of 48 formula units, Al47N45O3, with a smooth cutoff centred at 570 eV (510 in HSE06). Structures were searched with the learned potential PET-MAD, and relaxed on the forces of r²SCAN+rVV10. Vacancies and guest anions are on the lowest sites that a search of the stress-free phase found. The film is a bulk cell with no surfaces, whose plane is held at this strain from the same composition's stress-free wurtzite phase (positive is tensile). Its height is free. Values in r²SCAN, PBEsol and LDA are each relaxed again in that functional, on its own lattice. Gaps are between the last filled and the first empty level on four k-points that include Γ, after a search for lower electronic states, and HSE06's are on the r²SCAN+rVV10 structures. Optical permittivities and Born charges are by perturbation theory, on k-points that our DFT code refines. The ions' harmonic response, the stiffness and the Berry phases are by finite differences on the k-point (¼, ¼, ¼).", "definitions": "Permittivities are relative and at fixed strain, stiffnesses are at fixed field, and piezoelectric constants are the proper ones. All are those of one domain, with no part from moving walls, hopping defects or a change of phase. Axis 3 is c, from a cation to the anion that it bonds along c, and the tensors are averaged about it. d33f = e33/C33 and e31f = e31 − e33·C13/C33 are a clamped film's, kt² = e33²/(e33² + ε₀·ε33·C33), and the sound speed is the longitudinal one at open circuit. Stiffnesses are the slopes of the stress in the strained state, and C13 is that of σ3. The effective polar frequency is that at which one vibration with all the Born charges' strength would give the ions' part of the permittivity. The shifts are means along axis 3, for a field or a strain along it, and linearity is tested only there. Coordinations are Hoppe's effective ones.", "known_errors": ["Mean errors of r²SCAN+rVV10 against measurements at room temperature, with marks that were set beforehand: undoped wurtzites' stiffness, 5% on 15 values (mark 10%); undoped wurtzites' piezoelectric constants, 17% on 6 values (mark 20%); undoped wurtzites' static permittivity, 8% on 5 values (mark 15%); AlScN's stiffness, 5% on 14 values (mark 10%) and 8% on 6 changes with doping (mark 50%); AlScN's piezoelectric constants e, 10% on 11 values (mark 20%) and 22% on 2 changes with doping (mark 50%); AlScN's piezoelectric constants d, 13% on 7 values (mark 30%); d33 in wurtzite alloys other than AlScN, 57% on 4 values (mark 30%), which misses; their gain in d33, 37% on 6 changes with doping (mark 50%); AlN alloys' coupling, 36% on 7 values (mark 30%) and 65% on 2 changes with doping (mark 50%), which misses; AlN alloys' sound speed, 6% on 5 values (mark 7%) and 20% on 3 changes with doping (mark 50%); AlN alloys' static permittivity, 19% on 8 values (mark 20%); wurtzites' optical permittivity, 12% on 11 values (mark 10%) and 37% on 5 changes with doping (mark 50%), which misses.", "For AlN and its alloys alone, the sizes were off by these amounts: static permittivity −35 to +15% (9 values); constants e −13 to +24% (14 values); constants d −22 to +28% (9 values); coupling −4 to +94% (7 values); stiffness −16 to +14% (19 values); optical permittivity −6 to −3% (3 values).", "Most alloys' measured values are films' or resonators', and laboratories differ by up to about half, so that error may not all be the method's. Strained films, GaN's piezoelectric constants and hosts other than AlN, GaN and ZnO weren't checked against measurements.", "Against denser k-meshes, in three alloys, the semilocal permittivities, stiffnesses and e33 moved by 0.2% at most, and the shears' e by under 2%.", "In 8 polar cells VASP, along our DFT code's patterns of shifts, differed on average by 12.6% in the ions' part of ε33, 1.2% in e33 and 0.3% in C33.", "In 12 nitride alloys, the standard deviation between two or three quasi-random arrangements was 0 to 8% in e33, 1 to 12% in d33f and 0 to 5% in ε33."], "phases": {"wurtzite": {"static_permittivity_33": {"r²SCAN+rVV10": 8.98, "r²SCAN": 9.01, "PBEsol": 9.63, "LDA": 9.37}, "static_permittivity_11": {"r²SCAN+rVV10": 7.41, "r²SCAN": 7.43, "PBEsol": 7.9, "LDA": 7.72}, "optical_permittivity_33": {"r²SCAN+rVV10": 4.26, "r²SCAN": 4.25, "PBEsol": 4.63, "LDA": 4.54}, "optical_permittivity_11": {"r²SCAN+rVV10": 4.07, "r²SCAN": 4.05, "PBEsol": 4.4, "LDA": 4.32}, "e33_C_per_m2": {"r²SCAN+rVV10": 1.3, "r²SCAN": 1.26, "PBEsol": 1.37, "LDA": 1.43}, "e31_C_per_m2": {"r²SCAN+rVV10": -0.69, "r²SCAN": -0.67, "PBEsol": -0.73, "LDA": -0.76}, "e15_C_per_m2": {"r²SCAN+rVV10": -0.39, "r²SCAN": -0.37, "PBEsol": -0.41, "LDA": -0.43}, "d33f_pm_per_V": {"r²SCAN+rVV10": 3.3, "r²SCAN": 3.21, "PBEsol": 3.77, "LDA": 3.75}, "e31f_C_per_m2": {"r²SCAN+rVV10": -1.04, "r²SCAN": -1.01, "PBEsol": -1.13, "LDA": -1.17}, "thickness_coupling_kt2_percent": {"r²SCAN+rVV10": 5.1, "r²SCAN": 4.8, "PBEsol": 5.7, "LDA": 6.1}, "C33_GPa": {"r²SCAN+rVV10": 394, "r²SCAN": 393, "PBEsol": 363, "LDA": 380}, "C11_GPa": {"r²SCAN+rVV10": 409, "r²SCAN": 408, "PBEsol": 377, "LDA": 395}, "C12_GPa": {"r²SCAN+rVV10": 150, "r²SCAN": 147, "PBEsol": 144, "LDA": 152}, "C13_GPa": {"r²SCAN+rVV10": 106, "r²SCAN": 104, "PBEsol": 105, "LDA": 111}, "C44_GPa": {"r²SCAN+rVV10": 114, "r²SCAN": 114, "PBEsol": 103, "LDA": 107}, "sound_speed_along_c_km_per_s": {"r²SCAN+rVV10": 11.22, "r²SCAN": 11.2, "PBEsol": 10.85, "LDA": 10.99}, "gap_eV": {"r²SCAN+rVV10": 4.01, "r²SCAN": 4.01, "PBEsol": 3.3, "LDA": 3.58, "HSE06": 4.76}, "lattice_constants_A": {"r²SCAN+rVV10": [3.073, 4.99], "r²SCAN": [3.077, 4.996], "PBEsol": [3.083, 5.002], "LDA": [3.058, 4.963]}, "what_explains_them_in_r²SCAN+rVV10": {"c_over_a": 1.624, "mean_u": 0.3796, "least_and_most_buckling_of_a_column_A": [0.47, 0.63], "volume_per_cation_site_A3": 20.4, "density_g_per_cm3": 3.301, "by_element": {"Al": {"coordination": 4.0, "bond_A": 1.873, "bader_charge_e": 2.51, "born_charge_11_33_e": [2.53, 2.67], "shift_against_N_pm_per_MV_per_cm": 0.2, "shift_against_N_pm_per_percent_of_strain": 0.83}, "N": {"coordination": 4.0, "bond_A": 1.876, "bader_charge_e": -2.5, "born_charge_11_33_e": [-2.51, -2.62]}, "O": {"coordination": 3.0, "bond_A": 1.813, "bader_charge_e": -1.75, "born_charge_11_33_e": [-1.98, -2.53], "shift_against_N_pm_per_MV_per_cm": 0.01, "shift_against_N_pm_per_percent_of_strain": -0.44}}, "mean_stress_in_the_plane_GPa": -4.9, "vacancies'_and_guest_anions'_sites": [{"what": "cation vacancy", "bonded_sites": ["N", "O", "O", "O"]}, {"what": "O", "bonded_sites": ["Al", "Al", "Al", "vacancy"], "nearest_vacancy_A": 1.9}, {"what": "O", "bonded_sites": ["Al", "Al", "Al", "vacancy"], "nearest_vacancy_A": 1.9}, {"what": "O", "bonded_sites": ["Al", "Al", "Al", "vacancy"], "nearest_vacancy_A": 1.9}], "effective_polar_frequency_11_33_per_cm": [695, 617], "ions'_part_of_the_permittivity_33": {"linear": 4.71, "between fields of ±1 MV/cm": 4.71}, "with_the_ions_clamped": {"e33_C_per_m2": -0.47, "C33_GPa": 482}, "ions'_part_of_e33_C_per_m2": {"linear": 1.77, "between strains of ±0.5%": 1.77}}}}, "changes": {"from": "AlN with O on 6.25% of the anion sites and compensating vacancies on 2.08% of the cation sites, as a (0001) film at 0% biaxial strain", "the wurtzite phase's static permittivity along c": {"r²SCAN+rVV10": -0.21, "r²SCAN": -0.22, "PBEsol": -0.26, "LDA": -0.26, "methods_agree_on_the_sign": "yes"}, "the wurtzite phase's e33, in C/m²": {"r²SCAN+rVV10": -0.17, "r²SCAN": -0.17, "PBEsol": -0.18, "LDA": -0.18, "methods_agree_on_the_sign": "yes"}, "the wurtzite phase's d33 with its plane clamped, in pm/V": {"r²SCAN+rVV10": -0.74, "r²SCAN": -0.71, "PBEsol": -0.86, "LDA": -0.84, "methods_agree_on_the_sign": "yes"}, "the wurtzite phase's thickness coupling kt², in %": {"r²SCAN+rVV10": -1.7, "r²SCAN": -1.6, "PBEsol": -1.9, "LDA": -1.9, "methods_agree_on_the_sign": "yes"}, "the wurtzite phase's C33, in GPa": {"r²SCAN+rVV10": 29, "r²SCAN": 28, "PBEsol": 28, "LDA": 29, "methods_agree_on_the_sign": "yes"}}, "r²SCAN+rVV10_structure_of_the_wurtzite_phase": {"cell_A": [[9.218, 0.0, 0.0], [0.0, 10.645, 0.0], [0.0, 0.0, 9.979]], "fractional_positions": {"Al": "0.0000 0.0002 0.9996; 0.1668 0.2497 0.0000; 0.0000 0.1664 0.2499; 0.1665 0.4167 0.2497; 0.0000 0.0001 0.5012; 0.1663 0.2503 0.5005; 0.0000 0.1668 0.7505; 0.1661 0.4171 0.7507; 0.0000 0.5008 0.0000; 0.1682 0.7509 0.9992; 0.0000 0.6672 0.2493; 0.1664 0.9169 0.2505; 0.0000 0.5003 0.4999; 0.1667 0.7501 0.4994; 0.0000 0.6687 0.7498; 0.1674 0.9176 0.7509; 0.3373 0.9980 0.0009; 0.5000 0.2480 0.9994; 0.3329 0.1669 0.2507; 0.5000 0.4165 0.2496; 0.3327 0.0004 0.4987; 0.5000 0.2499 0.4995; 0.3325 0.1660 0.7506; 0.5000 0.4146 0.7501; 0.3339 0.4999 0.9997; 0.5000 0.7539 0.0006; 0.3333 0.6661 0.2505; 0.5000 0.9166 0.2465; 0.3332 0.4995 0.5005; 0.5000 0.7492 0.4986; 0.3343 0.6659 0.7504; 0.6627 0.9980 0.0009; 0.8332 0.2497 0.0000; 0.6671 0.1669 0.2507; 0.8335 0.4168 0.2497; 0.6673 0.0004 0.4987; 0.8337 0.2503 0.5005; 0.6675 0.1660 0.7506; 0.8339 0.4171 0.7507; 0.6661 0.4999 0.9997; 0.8318 0.7509 0.9991; 0.6667 0.6661 0.2505; 0.8336 0.9169 0.2505; 0.6668 0.4995 0.5005; 0.8333 0.7501 0.4994; 0.6657 0.6659 0.7504; 0.8326 0.9176 0.7509", "N": "0.0000 0.9997 0.1895; 0.1665 0.2503 0.1898; 0.0000 0.1665 0.4400; 0.1665 0.4167 0.4396; 0.0000 0.9995 0.6908; 0.1664 0.2507 0.6902; 0.0000 0.1670 0.9398; 0.1665 0.4169 0.9401; 0.0000 0.5005 0.1897; 0.1670 0.7501 0.1893; 0.0000 0.6670 0.4398; 0.1664 0.9164 0.4406; 0.0000 0.5019 0.6897; 0.1700 0.7519 0.6893; 0.0000 0.6680 0.9391; 0.1675 0.9178 0.9386; 0.3312 0.0011 0.1934; 0.5000 0.2496 0.1895; 0.3333 0.1671 0.4406; 0.5000 0.4166 0.4399; 0.5000 0.2458 0.6892; 0.3325 0.1654 0.9384; 0.5000 0.4151 0.9395; 0.3332 0.4997 0.1895; 0.5000 0.7477 0.1933; 0.3329 0.6664 0.4407; 0.5000 0.9166 0.4443; 0.3333 0.4988 0.6901; 0.3348 0.6665 0.9383; 0.5000 0.9166 0.9554; 0.6687 0.0011 0.1934; 0.8335 0.2503 0.1898; 0.6667 0.1671 0.4407; 0.8335 0.4167 0.4396; 0.8336 0.2508 0.6902; 0.6675 0.1654 0.9384; 0.8335 0.4169 0.9401; 0.6668 0.4997 0.1895; 0.8329 0.7501 0.1893; 0.6671 0.6664 0.4406; 0.8336 0.9164 0.4406; 0.6667 0.4988 0.6901; 0.8299 0.7519 0.6893; 0.6652 0.6665 0.9382; 0.8325 0.9178 0.9386", "O": "0.3124 0.0106 0.6800; 0.5000 0.7284 0.6800; 0.6876 0.0106 0.6800"}}, "run_times": ["one phase's search with PET-MAD, and its r²SCAN+rVV10 relaxations in our DFT code, 2 runs (95 atoms): 491 to 1,293 s each on 8 vCPUs (AMD EPYC).", "one phase's r²SCAN+rVV10 relaxations in our DFT code as a clamped film, with starts and steps from PET-MAD (95 atoms): 83 s on 8 vCPUs (Intel Xeon).", "r²SCAN+rVV10 relaxations and responses to fields and strains, for 1 phase, in our DFT code (95 atoms): 663 s on 16 vCPUs (AMD EPYC).", "the phases relaxed again in r²SCAN, in our DFT code, with steps from PET-MAD (95 atoms): 262 s on 8 vCPUs (Intel Xeon).", "r²SCAN relaxations and responses to fields and strains, for 1 phase, in our DFT code (95 atoms): 1,482 s on 16 vCPUs (Intel Xeon).", "the phases relaxed again in PBEsol, in our DFT code, with steps from PET-MAD (95 atoms): 68 s on 8 vCPUs (Intel Xeon).", "PBEsol relaxations and responses to fields and strains, for 1 phase, in our DFT code (95 atoms): 610 s on 16 vCPUs (Intel Xeon).", "the phases relaxed again in LDA, in our DFT code, with steps from PET-MAD (95 atoms): 52 s on 8 vCPUs (Intel Xeon).", "LDA relaxations and responses to fields and strains, for 1 phase, in our DFT code (95 atoms): 410 s on 16 vCPUs (Intel Xeon).", "HSE06 single points in our DFT code, with a search for lower electronic states (95 atoms): 10 s on one H100."]}